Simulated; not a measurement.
{"material": "amorphous SiO₂/largely crystalline HfO₂ with an oxide layer of 50% Ca and 50% Mg", "family": "dipole layers between amorphous silica and largely crystalline hafnia", "design": {"dopant": "Mg", "codopant": "Ca", "share": 50}, "added_cations_1e14_per_cm2": {"Ca": 3.63, "Mg": 3.63}, "method": "Learned potentials made this structure. NEP89 quenched the two films, and PET-MAD relaxed them, and then, with every mass set to 25 u, melted the middle of the stack at 5000 K, held it at 3200 K for 4.5 ps, cooled it to 1400 K in 9 ps and then to 100 K, and relaxed it. r²SCAN at 500 eV (PAW, Γ point, dipole correction) then relaxed it for up to 12 steps, towards 0.12 eV/Å. Atoms tagged 0 stayed where the potentials put them, and those tagged 2 moved as one body. The undoped stacks' and crystalline oxides' values were calculated beforehand in the DFT code, with the same PAW files. A threshold shift is the vacuum step of a blank, which is the same stack with a layer of HfO₂, less this stack's.", "check_against_measurements": "This method missed its check: for six elements, differences between mean shifts were 0.32 V off, where 0.25 was allowed and predicting no change gives 0.44. That supports a large change's direction, and not its size. The other quantities are unchecked. No measured shift was compared for Ca.", "limits": "There is no silicon channel, gate metal or fixed charge, and the layer was put at the interface by hand. The potentials have no explicit long-range electrostatics. PET-MAD's energies favour large dipoles more than r²SCAN's do, so it probably exaggerates differences between layers. The slab's free faces can set its gap. The melt's height is fixed by an assumed volume for each oxide, which the added thickness mostly repeats.", "note": "This is one small glass. Its step scatters from glass to glass by 0.6 to 1.2 V, depending on the layer, so only the mean of many is a prediction. A state's shares are as the DFT code divides it among the atoms, and another division would give other shares.", "zero_of_the_shifts": "The blank only adds HfO₂ to HfO₂, which should shift nothing, yet its vacuum step lies 0.26 ± 0.05 V from that of the stack with no layer, for an unknown cause. So the zero of these shifts is unsure by about that much, and those from the blank were mostly more negative than the measured ones.", "threshold_shift_of_all_cells_V": {"mean": -0.598, "standard_error": 0.076, "cells": 128, "mean_from_the_stack_with_no_layer": -0.333}, "r2SCAN": {"vacuum_step_hafnia_less_silica_eV": -0.973, "slab_gap_eV": 4.381, "highest_filled_state_shares": {"O": 0.96, "Si": 0.0, "Hf": 0.04, "Mg": 0.0, "Ca": 0.0}, "lowest_empty_state_shares": {"O": 0.6, "Si": 0.05, "Hf": 0.2, "Mg": 0.04, "Ca": 0.11}, "threshold_shift_V": -0.303, "largest_force_left_eV_per_angstrom": 0.086, "dopants": {"Ca": {"effective_coordination_number": 4.92, "oxygen_bond_angstrom": 2.359, "share_of_its_oxygens_on_Si": 0.41, "share_of_its_oxygens_on_Hf": 0.82}, "Mg": {"effective_coordination_number": 4.35, "oxygen_bond_angstrom": 2.037, "share_of_its_oxygens_on_Si": 0.65, "share_of_its_oxygens_on_Hf": 0.53}}, "Si_O_Si_bridges": 41, "oxygens_on_one_Si": 15, "O_O_bonds": 0}, "structure_from_the_learned_potentials": {"cell_angstrom": [10.5, 10.5, 28.0], "elements": "O O O O O O Si O Si Si Si O O O O O Si Si Si O O O O O O Si Si Si O O O Si O O O O Si O O O O Si O O O O Si Si O O Si Si O O Si O O O O O Si Si Si Si O O O Si O O O Si O O Hf O O Hf Hf Hf O O O Hf O O O O Hf O O O Hf O O Hf O O O O Hf O Hf O O Hf O O O O O O Hf Hf Hf O Hf Hf O O O Hf Hf O Hf O O O Hf O Hf O O O O O O O O Hf Hf O O Hf Mg Mg O O O O Ca Ca O Mg O O Ca O Mg Ca", "tags": "0100011001001011101011011001110111101000011011110111000011000001101010102222111211211221221221212221112212222111221111111222111212112121212222111111111111111111", "positions_angstrom": [[2.609, 7.785, 8.162], [4.928, 7.829, 12.958], [5.663, 5.964, 8.379], [4.306, 8.141, 6.214], [8.296, 1.01, 6.051], [8.818, 9.593, 17.011], [8.427, 0.018, 10.874], [8.242, 5.737, 7.374], [5.286, 4.387, 8.313], [8.727, 2.981, 11.095], [10.488, 8.053, 6.328], [6.395, 3.799, 7.304], [9.62, 6.355, 10.438], [2.153, 3.563, 5.594], [5.377, 3.738, 9.791], [1.369, 9.854, 9.202], [0.622, 6.114, 10.94], [8.825, 5.439, 5.888], [1.306, 8.244, 8.966], [3.838, 4.085, 7.651], [4.662, 0.996, 10.068], [5.266, 5.316, 11.87], [0.274, 1.742, 5.884], [7.978, 1.595, 10.634], [3.26, 5.852, 13.53], [6.728, 1.001, 6.381], [0.624, 3.317, 6.128], [2.088, 0.987, 15.03], [7.383, 7.032, 9.701], [10.15, 0.515, 10.84], [6.477, 1.127, 8.009], [5.767, 0.208, 9.174], [7.987, 7.535, 12.187], [6.786, 9.998, 10.279], [6.216, 3.376, 14.683], [6.797, 8.0, 7.398], [0.462, 3.562, 9.278], [1.538, 8.068, 5.81], [9.853, 0.628, 8.078], [2.889, 5.972, 6.139], [6.051, 10.086, 5.957], [4.776, 6.191, 13.13], [1.128, 2.072, 9.546], [4.785, 4.361, 5.234], [2.724, 1.29, 11.947], [1.172, 4.739, 10.201], [4.259, 1.216, 11.609], [0.378, 0.621, 9.368], [9.567, 6.902, 5.59], [9.401, 3.545, 9.706], [8.131, 10.287, 14.155], [8.533, 7.52, 10.683], [9.976, 4.324, 5.558], [4.895, 9.647, 8.278], [7.15, 6.618, 8.191], [6.222, 2.207, 5.397], [0.559, 6.141, 12.564], [1.408, 7.449, 10.391], [7.487, 4.775, 5.125], [0.604, 3.731, 7.682], [3.409, 4.463, 6.117], [5.507, 8.925, 6.96], [6.265, 3.812, 5.683], [5.83, 3.917, 11.327], [9.028, 9.026, 10.337], [0.049, 7.833, 7.98], [9.855, 2.913, 12.24], [2.859, 7.511, 6.579], [5.054, 2.666, 12.168], [9.984, 9.557, 5.979], [5.132, 0.264, 12.66], [9.77, 0.587, 6.471], [8.816, 3.539, 20.861], [1.823, 8.79, 20.868], [7.066, 10.204, 21.346], [3.566, 1.144, 22.875], [6.434, 6.759, 16.687], [5.41, 1.7, 14.205], [1.631, 1.085, 18.647], [5.318, 2.291, 22.449], [4.152, 7.526, 18.381], [5.64, 1.63, 17.787], [3.571, 8.836, 22.826], [0.176, 9.298, 16.09], [6.95, 4.482, 19.283], [1.819, 6.068, 21.058], [7.069, 6.395, 22.87], [0.198, 10.073, 19.222], [7.067, 4.954, 21.345], [1.818, 3.541, 20.864], [0.809, 4.716, 16.118], [5.321, 3.537, 20.862], [3.567, 10.203, 21.35], [5.794, 9.512, 16.716], [8.817, 8.788, 20.864], [5.807, 7.992, 15.271], [0.069, 6.395, 22.873], [5.316, 0.817, 21.061], [7.068, 1.146, 22.871], [8.075, 10.364, 12.512], [9.918, 6.026, 16.467], [1.286, 2.174, 14.245], [8.817, 2.292, 22.446], [3.569, 3.586, 22.82], [10.499, 7.607, 15.068], [1.82, 7.54, 22.45], [1.818, 0.818, 21.06], [0.067, 1.146, 22.873], [3.57, 6.393, 22.871], [1.357, 0.962, 16.555], [8.524, 4.678, 17.084], [3.095, 2.463, 18.537], [0.068, 10.205, 21.349], [3.568, 4.954, 21.345], [8.627, 8.578, 18.819], [9.592, 0.082, 14.728], [7.166, 0.494, 17.367], [4.977, 3.193, 18.753], [10.229, 7.554, 17.862], [1.672, 9.994, 14.541], [3.689, 1.307, 15.113], [5.319, 7.54, 22.446], [1.818, 2.291, 22.448], [0.067, 8.836, 22.824], [5.638, 6.204, 18.565], [3.894, 4.964, 19.241], [7.252, 7.27, 19.06], [8.818, 0.815, 21.058], [3.889, 9.162, 17.453], [5.316, 8.789, 20.862], [6.86, 4.904, 15.763], [7.342, 10.158, 19.164], [5.319, 6.066, 21.056], [0.241, 2.519, 18.451], [7.065, 8.837, 22.821], [3.229, 10.245, 19.071], [7.068, 3.588, 22.823], [5.454, 4.495, 17.24], [0.065, 3.588, 22.82], [0.068, 4.956, 21.346], [8.818, 7.54, 22.45], [8.819, 6.067, 21.059], [10.318, 4.988, 19.175], [8.906, 3.6, 18.781], [1.335, 8.418, 18.977], [6.395, 8.988, 12.242], [7.429, 3.898, 11.536], [8.377, 2.082, 17.46], [8.616, 5.736, 14.896], [1.858, 8.941, 17.17], [2.537, 8.052, 13.765], [1.809, 4.323, 18.456], [7.393, 8.849, 14.35], [9.303, 6.867, 13.494], [5.81, 6.034, 14.387], [7.074, 0.806, 14.919], [10.107, 2.417, 16.023], [3.886, 8.277, 15.529], [0.806, 1.578, 12.277], [1.523, 4.497, 13.874]]}, "structure_after_r2SCAN": {"cell_angstrom": [10.5, 10.5, 28.0], "elements": "O O O O O O Si O Si Si Si O O O O O Si Si Si O O O O O O Si Si Si O O O Si O O O O Si O O O O Si O O O O Si Si O O Si Si O O Si O O O O O Si Si Si Si O O O Si O O O Si O O Hf O O Hf Hf Hf O O O Hf O O O O Hf O O O Hf O O Hf O O O O Hf O Hf O O Hf O O O O O O Hf Hf Hf O Hf Hf O O O Hf Hf O Hf O O O Hf O Hf O O O O O O O O Hf Hf O O Hf Mg Mg O O O O Ca Ca O Mg O O Ca O Mg Ca", "tags": "0100011001001011101011011001110111101000011011110111000011000001101010102222111211211221221221212221112212222111221111111222111212112121212222111111111111111111", "positions_angstrom": [[2.609, 7.785, 8.162], [4.872, 7.8, 12.787], [5.663, 5.964, 8.379], [4.306, 8.141, 6.214], [8.296, 1.01, 6.051], [8.638, 9.457, 16.779], [8.413, 0.018, 10.792], [8.242, 5.737, 7.374], [5.286, 4.387, 8.313], [8.712, 2.967, 11.044], [10.488, 8.053, 6.328], [6.395, 3.799, 7.304], [9.643, 6.392, 10.322], [2.153, 3.563, 5.594], [5.398, 3.657, 9.737], [1.389, 9.869, 9.173], [0.62, 6.125, 10.877], [8.825, 5.439, 5.888], [1.309, 8.262, 8.955], [3.838, 4.085, 7.651], [4.625, 0.994, 10.035], [5.25, 5.307, 11.692], [0.274, 1.742, 5.884], [8.018, 1.589, 10.49], [3.186, 5.786, 13.29], [6.728, 1.001, 6.381], [0.624, 3.317, 6.128], [1.994, 0.888, 14.902], [7.366, 7.018, 9.7], [10.154, 0.472, 10.824], [6.477, 1.127, 8.009], [5.745, 0.221, 9.16], [8.044, 7.594, 12.103], [6.76, 10.007, 10.248], [6.148, 3.325, 14.505], [6.797, 8.0, 7.398], [0.457, 3.566, 9.274], [1.538, 8.068, 5.81], [9.853, 0.628, 8.078], [2.889, 5.972, 6.139], [6.051, 10.086, 5.957], [4.698, 6.17, 12.932], [1.108, 2.078, 9.543], [4.785, 4.361, 5.234], [2.669, 1.267, 11.893], [1.19, 4.749, 10.168], [4.206, 1.21, 11.571], [0.382, 0.621, 9.359], [9.567, 6.902, 5.59], [9.397, 3.597, 9.691], [8.057, 10.267, 14.035], [8.558, 7.55, 10.597], [9.976, 4.324, 5.558], [4.895, 9.647, 8.278], [7.15, 6.618, 8.191], [6.222, 2.207, 5.397], [0.521, 6.132, 12.492], [1.416, 7.477, 10.386], [7.487, 4.775, 5.125], [0.604, 3.731, 7.682], [3.409, 4.463, 6.117], [5.507, 8.925, 6.96], [6.265, 3.812, 5.683], [5.801, 3.864, 11.28], [8.998, 9.053, 10.184], [0.049, 7.833, 7.98], [9.831, 2.879, 12.197], [2.859, 7.511, 6.579], [4.98, 2.655, 12.118], [9.984, 9.557, 5.979], [5.093, 0.257, 12.61], [9.77, 0.587, 6.471], [8.689, 3.417, 20.618], [1.696, 8.668, 20.625], [6.94, 10.081, 21.103], [3.44, 1.022, 22.632], [6.355, 6.712, 16.495], [5.327, 1.63, 14.182], [1.523, 1.036, 18.487], [5.191, 2.169, 22.206], [4.027, 7.446, 18.172], [5.539, 1.622, 17.406], [3.445, 8.713, 22.583], [0.051, 9.237, 15.95], [6.83, 4.359, 19.03], [1.693, 5.946, 20.815], [6.942, 6.272, 22.627], [0.078, 9.977, 18.973], [6.941, 4.831, 21.102], [1.692, 3.418, 20.621], [0.727, 4.668, 15.904], [5.194, 3.415, 20.619], [3.441, 10.081, 21.107], [5.636, 9.457, 16.484], [8.691, 8.666, 20.621], [5.694, 7.928, 15.07], [-0.057, 6.272, 22.63], [5.19, 0.694, 20.818], [6.942, 1.023, 22.628], [8.045, 10.398, 12.409], [9.817, 5.94, 16.293], [1.218, 2.115, 14.158], [8.69, 2.169, 22.203], [3.443, 3.464, 22.577], [10.443, 7.551, 14.913], [1.694, 7.417, 22.207], [1.692, 0.696, 20.817], [-0.059, 1.024, 22.63], [3.443, 6.27, 22.628], [1.226, 0.808, 16.4], [8.461, 4.49, 16.804], [3.001, 2.371, 18.294], [-0.058, 10.083, 21.106], [3.442, 4.831, 21.101], [8.479, 8.46, 18.597], [9.525, 0.053, 14.598], [7.048, 0.399, 17.158], [4.881, 3.122, 18.489], [10.096, 7.473, 17.676], [1.575, 9.934, 14.325], [3.583, 1.207, 15.048], [5.192, 7.418, 22.203], [1.692, 2.169, 22.205], [-0.059, 8.714, 22.581], [5.498, 6.129, 18.342], [3.776, 4.86, 18.999], [7.131, 7.139, 18.879], [8.691, 0.693, 20.815], [3.747, 9.059, 17.215], [5.19, 8.666, 20.618], [6.77, 4.863, 15.561], [7.181, 10.039, 18.944], [5.192, 5.943, 20.813], [0.152, 2.462, 18.22], [6.939, 8.714, 22.578], [3.089, 10.132, 18.838], [6.942, 3.465, 22.579], [5.326, 4.457, 17.0], [-0.061, 3.465, 22.576], [-0.059, 4.833, 21.103], [8.692, 7.418, 22.206], [8.692, 5.945, 20.816], [10.196, 4.906, 18.918], [8.796, 3.491, 18.551], [1.23, 8.335, 18.751], [6.355, 8.986, 12.135], [7.396, 3.828, 11.52], [8.313, 1.918, 17.323], [8.506, 5.751, 14.735], [1.745, 8.781, 16.933], [2.328, 7.919, 13.63], [1.706, 4.249, 18.196], [7.249, 8.864, 14.17], [9.286, 6.85, 13.384], [5.692, 5.97, 14.207], [7.036, 0.79, 14.831], [9.995, 2.338, 15.841], [3.768, 8.141, 15.322], [0.741, 1.478, 12.265], [1.478, 4.4, 13.706]]}, "run_times": ["melt and quench of 2 cells with the learned potential PET-MAD, 64 runs (160 atoms): 2,110 to 10,808 s each on 4 vCPUs (AMD EPYC, Intel Xeon).", "r²SCAN relaxation, 128 runs (160 atoms): 82 to 822 s each on 16 vCPUs (AMD EPYC, Intel Xeon).", "HSE06 single point, 4 runs (160 atoms): 378 to 899 s each on 16 vCPUs (AMD EPYC, Intel Xeon)."]}